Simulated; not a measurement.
{"formula": "Ba4FePu3O12", "space_group": "P-1", "property": "magnetic ground state among collinear orders", "method": {"name": "r²SCAN+U (U = 2.5 eV on Fe)", "program": "dft", "known_error": "On oxides and halides with a U in our tests, it told rightly whether a magnet has a net moment or is an antiferromagnet in 158 of 184, missed measured ordered moments by 0.3 μB on average, and gave an order to 10 of 11 that really have none."}, "notes": ["The moments are spins alone, and a site's is that within a sphere whose radius is about 0.4 of its atom's shortest bond.", "A label such as Pu3 counts that element's sites, in the structure's order.", "The values with spin–orbit coupling rest on a further run, with no atom moved and the spins started along c. All the others leave it out. A small change in an actinide's spin doesn't show that the coupling matters little.", "The crystal's structure is within 0.1 Å of space group C2/m.", "A partly filled 5f shell has several states in r²SCAN, and a calculation can end in one that is up to 0.1 eV per atom above the lowest, with another gap and another ranking of the magnetic orders. An order of the 5f electrons can distort a crystal far more here than it really does: in our tests it strained a cubic one by 3.5%.", "The moments on plutonium are the spins alone, without the orbital moment, which opposes the spin and is usually as large or larger. The real moments on plutonium, and their order, may be quite different, or they may vanish.", "r²SCAN puts the filled 5f levels of plutonium too high and the empty ones too low, so the real gap may be much wider than r²SCAN's, as it was by 1.5 to 2 eV in our tests of three dioxides.", "With spin–orbit coupling a gap in r²SCAN+U is usually too narrow, so it needn't be nearer the real one than the gap without."], "caution": "Some of these results are doubtful; see the notes after them.", "values": {"magnetic_order": "ferromagnetic", "kind_of_order_is_decided_in_this_method": true, "net_moment_μB_per_formula_unit": 14.0, "magnetisation_T": 0.51, "site_moments_μB": {"Fe": 3.39, "Pu3": 2.8, "Pu2": 3.52, "Pu1": 2.79, "O3": -0.04, "O6": -0.05, "O5": -0.07, "O1": -0.08}, "with_spin_orbit": {"sizes_of_spin_moments_μB": {"Fe": 3.39, "Pu": {"from": 2.61, "to": 3.33}}, "net_spin_moment_μB_per_formula_unit": 13.51}, "without_it_on_the_same_k_points": {"sizes_of_spin_moments_μB": {"Fe": 3.39, "Pu": {"from": 2.79, "to": 3.52}}, "net_spin_moment_μB_per_formula_unit": 14.0}, "list_of_orders": [{"order": "parallel spins", "energy_meV_per_magnetic_atom": 0}, {"order": "spins opposed in none of the Fe–Pu pairs at 4.24 Å, all of the Pu–Pu pairs at 4.24 Å, none of the Fe–Pu pairs at 4.30 Å and all of the Pu–Pu pairs at 4.30 Å", "energy_meV_per_magnetic_atom": 2.4}, {"order": "spins opposed in half of the Fe–Pu pairs at 4.24 Å, half of the Pu–Pu pairs at 4.24 Å, none of the Fe–Pu pairs at 4.30 Å and none of the Pu–Pu pairs at 4.30 Å", "energy_meV_per_magnetic_atom": 3.6}, {"order": "Fe opposed to Pu (spins opposed in all of the Fe–Pu pairs at 4.24 Å, none of the Pu–Pu pairs at 4.24 Å, all of the Fe–Pu pairs at 4.30 Å and none of the Pu–Pu pairs at 4.30 Å)", "energy_meV_per_magnetic_atom": 45}, {"order": "spins opposed in all of the Fe–Pu pairs at 4.24 Å, all of the Pu–Pu pairs at 4.24 Å, all of the Fe–Pu pairs at 4.30 Å and all of the Pu–Pu pairs at 4.30 Å", "energy_meV_per_magnetic_atom": 50}]}, "structure": {"cell": {"a": 7.447, "b": 7.448, "c": 7.457, "alpha": 109.48, "beta": 110.69, "gamma": 108.01}, "sites": [["Ba", "1a", 0, 0, 0], ["Ba", "1e", 0.5, 0.5, 0], ["Ba", "1f", 0.5, 0, 0.5], ["Ba", "1g", 0, 0.5, 0.5], ["Fe", "1b", 0, 0, 0.5], ["Pu", "1c", 0, 0.5, 0], ["Pu", "1d", 0.5, 0, 0], ["Pu", "1h", 0.5, 0.5, 0.5], ["O", "2i", 0.0355, 0.2631, 0.8014], ["O", "2i", 0.2419, 0.9702, 0.7104], ["O", "2i", 0.2476, 0.7449, 0.9966], ["O", "2i", 0.2518, 0.5508, 0.2987], ["O", "2i", 0.2627, 0.2659, 0.4998], ["O", "2i", 0.4562, 0.2527, 0.2103]], "relaxed_in": "r²SCAN+U (U = 2.5 eV on Fe)", "starting_structure": "a calculated one from the Alexandria database"}, "ground_state": {"method": "r²SCAN+U", "program": "dft", "energy_above_hull_meV_per_atom": 46}, "notes_on_the_results": {"notes": ["By their coarse meshes of k-points, the list's energies can be several meV off.", "The crystal's relaxation began in space group Im-3m with 20 atoms in the primitive cell, and didn't keep that symmetry.", "The pairs that O bridges at over 140° are Fe–O–Pu at 4.24 to 4.38 Å (163 to 179°); and Pu–O–Pu at 4.24 to 4.38 Å (158 to 179°).", "This is the lowest state found from 32 collinear starts. The list's distances and energies, per Fe or Pu atom, are from rougher runs with fewer k-points, on the structure to which parallel spins first relaxed. With the two compared states relaxed and with the full k-points, the best other state (spins opposed in all of the Fe–Pu pairs at 4.24 Å, none of Pu–Pu at 4.24 Å, none of Fe–Pu at 4.30 Å and all of Pu–Pu at 4.30 Å) lies 8.6 meV per Fe or Pu atom higher. The list leaves out further states, from +5.4 up.", "Parallel spins gain 13.6 meV per Fe or Pu atom by a distortion that changes the crystal's symmetry, to which an opposed order led. Much of that gain may come from another filling of the f orbitals, and not from the atoms' moves.", "Another order, which lay 2.4 meV per Fe or Pu atom above parallel spins in the rougher runs, has no final run on this state's structure. So their lead may be smaller.", "The electrons with a U may settle in several states, and this is the lowest that a search found in this cell. The orbitals with a U have less symmetry than the starting structure, and the atoms were free to follow."]}}